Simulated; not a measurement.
{"material": "amorphous SiO₂/largely crystalline HfO₂ with an oxide layer of 50% Dy and 50% Gd", "family": "dipole layers between amorphous silica and largely crystalline hafnia", "design": {"dopant": "Dy", "codopant": "Gd", "share": 50}, "added_cations_1e14_per_cm2": {"Dy": 3.63, "Gd": 3.63}, "method": "Learned potentials made this structure. NEP89 quenched the two films, and PET-MAD relaxed them, and then, with every mass set to 25 u, melted the middle of the stack at 5000 K, held it at 3200 K for 4.5 ps, cooled it to 1400 K in 9 ps and then to 100 K, and relaxed it. r²SCAN in VASP at 420 eV (PAW, Γ point, dipole correction) then relaxed it for up to 12 steps, towards 0.12 eV/Å. Atoms tagged 0 stayed where the potentials put them, and those tagged 2 moved as one body. A threshold shift is the vacuum step of a blank, which is the same stack with a layer of HfO₂, less this stack's. The learned potential is poor for open 4f shells, so it melted Y in place of Dy, and only the DFT relaxation tells the two apart. There Dy is trivalent, with its 4f electrons held in the core, so their levels are left out of the gap. The learned potential is poor for open 4f shells, so it melted Y in place of Gd, and only the DFT relaxation tells the two apart. There Gd is trivalent, with its 4f electrons held in the core, so their levels are left out of the gap. Our DFT code has no PAW file of Eu, Gd or Yb with 4f in the core, so VASP calculated these cells. The undoped ones are our DFT code's.", "check_against_measurements": "This method missed its check: for six elements, differences between mean shifts were 0.32 V off, where 0.25 was allowed and predicting no change gives 0.44. That supports a large change's direction, and not its size. The other quantities are unchecked. Measured with Dy alone, in other stacks: about −0.25 V from a 1 nm cap, of which an unknown share reached the interface (Van Elshocht et al., Journal of Vacuum Science and Technology B 27, 209, 2009). Measured with Gd alone, in other stacks: about −0.35 V from a cap of unknown dose, though +0.11 V without the gate's silicon overlayer (Caraveo-Frescas et al., Applied Physics Letters, 2012).", "limits": "There is no silicon channel, gate metal or fixed charge, and the layer was put at the interface by hand. The potentials have no explicit long-range electrostatics. PET-MAD's energies favour large dipoles more than r²SCAN's do, so it probably exaggerates differences between layers. The slab's free faces can set its gap. The melt's height is fixed by an assumed volume for each oxide, which the added thickness mostly repeats.", "note": "This is one small glass. Its step scatters from glass to glass by 0.6 to 1.2 V, depending on the layer, so only the mean of many is a prediction. A state's shares are of its weight inside VASP's PAW spheres, and another division would give other shares.", "caution": "Some of these results are doubtful; see the notes after them.", "zero_of_the_shifts": "The blank only adds HfO₂ to HfO₂, which should shift nothing, yet its vacuum step lies 0.26 ± 0.05 V from that of the stack with no layer, for an unknown cause. So the zero of these shifts is unsure by about that much, and those from the blank were mostly more negative than the measured ones.", "threshold_shift_of_all_cells_V": {"mean": -0.397, "standard_error": 0.07, "cells": 128, "mean_from_the_stack_with_no_layer": -0.133}, "r2SCAN": {"vacuum_step_hafnia_less_silica_eV": -0.421, "slab_gap_eV": 4.341, "highest_filled_state_shares": {"Si": 0.0, "O": 0.94, "Hf": 0.06, "Dy": 0.0, "Gd": 0.0}, "lowest_empty_state_shares": {"Si": 0.0, "O": 0.13, "Hf": 0.87, "Dy": 0.0, "Gd": 0.0}, "threshold_shift_V": -0.846, "largest_force_left_eV_per_angstrom": 0.128, "dopants": {"Dy": {"effective_coordination_number": 5.07, "oxygen_bond_angstrom": 2.261, "share_of_its_oxygens_on_Si": 0.6, "share_of_its_oxygens_on_Hf": 0.35}, "Gd": {"effective_coordination_number": 5.44, "oxygen_bond_angstrom": 2.292, "share_of_its_oxygens_on_Si": 0.33, "share_of_its_oxygens_on_Hf": 0.61}}, "Si_O_Si_bridges": 42, "oxygens_on_one_Si": 12, "O_O_bonds": 0}, "structure_from_the_learned_potentials": {"cell_angstrom": [10.5, 10.5, 29.0], "elements": "Si O Si O O O O O O Si O O Si O O O Si O O O Si O O O Si O O O O O Si O Si Si Si Si Si Si O O O O O Si Si O O O Si O O Si O Si Si O O Si O Si O O O O Si O O O O O Si O O O O Hf O O O O Hf O O Hf O Hf Hf O O O O O Hf O Hf O Hf O Hf Hf Hf O Hf O Hf O Hf O Hf O O Hf O O Hf O Hf O O O O O O Hf Hf Hf Hf O O O O Hf O O O O O O O O O Hf O O Dy Dy Dy O O O Dy O O O O O O Gd O O Gd Gd Gd O", "tags": "11010110011110111000000011111010111100011100100100101001100110111001000112222112122212121111211211121212221122211211221112111221122222221111221211111111111111111111", "positions_angstrom": [[0.902, 9.261, 14.991], [9.477, 1.842, 18.348], [9.562, 9.841, 6.357], [2.642, 3.296, 14.332], [8.583, 8.67, 5.749], [8.51, 4.42, 17.72], [10.081, 1.506, 10.597], [3.155, 3.699, 7.913], [9.185, 4.072, 5.653], [3.932, 5.693, 11.299], [3.666, 9.361, 10.534], [8.463, 10.464, 12.025], [8.012, 8.191, 9.503], [2.905, 9.26, 7.645], [1.308, 8.714, 9.853], [5.813, 3.327, 9.862], [2.519, 9.53, 9.221], [1.441, 1.63, 7.348], [7.373, 2.01, 5.832], [2.531, 6.176, 7.362], [7.741, 3.559, 6.284], [5.068, 5.57, 7.642], [2.299, 7.861, 5.422], [6.284, 1.317, 8.104], [3.271, 0.432, 11.012], [1.219, 3.24, 9.632], [8.79, 9.631, 9.682], [4.025, 4.096, 11.642], [2.13, 8.432, 14.29], [8.574, 0.166, 7.374], [6.641, 7.258, 12.018], [7.752, 3.458, 7.939], [6.471, 9.372, 14.52], [6.911, 2.51, 8.996], [5.161, 2.972, 11.318], [9.071, 0.024, 13.517], [7.122, 0.737, 6.847], [2.515, 6.272, 5.745], [0.587, 4.054, 7.368], [6.426, 8.169, 13.349], [4.414, 1.521, 11.316], [3.567, 5.757, 9.725], [2.121, 0.061, 5.444], [1.067, 1.28, 5.779], [9.272, 5.997, 11.148], [4.037, 5.784, 5.268], [10.129, 0.573, 5.445], [2.515, 0.671, 9.566], [3.575, 5.255, 8.197], [0.416, 9.106, 6.869], [6.186, 2.926, 12.554], [7.108, 8.424, 6.448], [0.071, 6.56, 11.927], [5.492, 5.781, 6.082], [1.964, 9.177, 6.319], [6.9, 8.164, 10.692], [5.336, 6.362, 11.718], [1.657, 3.068, 8.084], [7.347, 8.009, 8.008], [0.102, 3.059, 10.77], [8.972, 6.89, 9.807], [6.373, 9.893, 6.289], [2.757, 6.38, 12.155], [0.815, 3.158, 12.205], [8.774, 0.52, 10.536], [0.985, 2.749, 5.07], [1.237, 5.369, 5.197], [7.698, 1.653, 10.12], [6.233, 7.219, 5.816], [6.572, 4.59, 5.756], [0.334, 4.105, 5.767], [7.901, 6.147, 12.098], [5.49, 0.12, 14.255], [2.373, 8.075, 22.109], [0.61, 3.142, 23.924], [4.122, 6.961, 22.396], [5.867, 5.555, 21.91], [0.617, 1.536, 20.281], [4.19, 1.45, 20.202], [7.626, 0.335, 23.861], [5.894, 0.194, 19.817], [4.118, 3.146, 23.923], [0.616, 0.333, 23.867], [4.115, 1.71, 22.398], [10.413, 9.538, 13.608], [0.622, 6.959, 22.403], [9.126, 5.476, 19.757], [7.613, 3.144, 23.92], [5.819, 3.918, 18.342], [1.64, 5.772, 15.285], [0.683, 9.543, 19.96], [2.832, 4.006, 18.544], [9.364, 4.294, 23.498], [6.865, 9.115, 19.102], [5.751, 7.499, 19.758], [2.36, 0.298, 21.913], [9.538, 0.311, 19.726], [9.292, 9.439, 18.191], [7.612, 2.886, 18.68], [2.364, 4.293, 23.498], [2.568, 10.324, 19.657], [5.865, 2.826, 22.103], [2.686, 4.221, 16.164], [4.114, 5.585, 23.864], [0.612, 1.708, 22.396], [4.128, 8.394, 23.924], [7.745, 8.104, 17.315], [0.585, 6.864, 20.225], [5.867, 4.295, 23.492], [7.621, 8.394, 23.922], [5.872, 8.078, 22.101], [4.32, 2.565, 18.386], [0.44, 4.362, 19.63], [9.365, 5.554, 21.917], [2.183, 5.632, 19.692], [7.689, 1.226, 20.228], [9.375, 9.546, 23.494], [9.375, 8.076, 22.109], [7.992, 6.605, 15.988], [0.402, 8.247, 16.181], [7.594, 6.811, 20.33], [0.626, 8.391, 23.93], [3.961, 6.612, 20.176], [0.473, 8.187, 18.448], [0.852, 2.714, 18.547], [7.617, 1.71, 22.392], [5.874, 9.543, 23.493], [7.955, 3.948, 20.223], [4.146, 5.668, 16.216], [5.869, 0.302, 21.91], [7.613, 5.587, 23.87], [7.621, 6.961, 22.397], [4.118, 0.335, 23.866], [2.363, 2.822, 22.112], [9.37, 0.301, 21.906], [2.358, 5.55, 21.914], [1.702, 6.445, 17.906], [6.016, 1.371, 18.214], [4.394, 9.298, 19.888], [2.427, 1.374, 18.345], [0.616, 5.583, 23.875], [2.373, 9.544, 23.498], [1.291, 0.242, 15.436], [9.364, 2.828, 22.104], [8.206, 3.48, 13.556], [1.641, 8.337, 11.965], [1.301, 1.607, 13.78], [6.767, 3.447, 15.141], [9.376, 6.848, 18.181], [9.477, 1.571, 13.796], [2.83, 7.454, 16.27], [9.465, 4.328, 10.859], [6.209, 6.901, 17.977], [2.354, 8.993, 18.088], [0.816, 3.621, 16.745], [2.285, 0.257, 12.282], [4.108, 2.702, 16.411], [5.09, 2.199, 14.495], [8.027, 9.925, 14.557], [9.763, 4.707, 14.255], [1.223, 5.068, 13.274], [6.344, 5.181, 16.565], [9.973, 5.562, 16.296], [6.324, 8.802, 16.022]]}, "structure_after_r2SCAN": {"cell_angstrom": [10.5, 10.5, 29.0], "elements": "Si O Si O O O O O O Si O O Si O O O Si O O O Si O O O Si O O O O O Si O Si Si Si Si Si Si O O O O O Si Si O O O Si O O Si O Si Si O O Si O Si O O O O Si O O O O O Si O O O O Hf O O O O Hf O O Hf O Hf Hf O O O O O Hf O Hf O Hf O Hf Hf Hf O Hf O Hf O Hf O Hf O O Hf O O Hf O Hf O O O O O O Hf Hf Hf Hf O O O O Hf O O O O O O O O O Hf O O Dy Dy Dy O O O Dy O O O O O O Gd O O Gd Gd Gd O", "tags": "11010110011110111000000011111010111100011100100100101001100110111001000112222112122212121111211211121212221122211211221112111221122222221111221211111111111111111111", "positions_angstrom": [[0.893, 8.806, 14.914], [9.63, 1.137, 18.022], [9.562, 9.841, 6.357], [2.907, 2.964, 14.091], [8.583, 8.67, 5.749], [8.667, 3.75, 17.458], [10.138, 1.342, 10.323], [3.155, 3.699, 7.913], [9.185, 4.072, 5.653], [4.018, 5.618, 11.244], [3.688, 9.308, 10.534], [8.573, 10.356, 11.923], [8.104, 8.046, 9.456], [2.905, 9.26, 7.645], [1.326, 8.661, 9.836], [5.788, 3.26, 9.806], [2.536, 9.501, 9.239], [1.441, 1.63, 7.348], [7.373, 2.01, 5.832], [2.531, 6.176, 7.362], [7.741, 3.559, 6.284], [5.068, 5.57, 7.642], [2.299, 7.861, 5.422], [6.284, 1.317, 8.104], [3.258, 0.343, 11.102], [1.31, 3.201, 9.641], [8.858, 9.496, 9.593], [3.973, 4.008, 11.55], [2.196, 8.109, 14.215], [8.574, 0.166, 7.374], [6.791, 6.993, 11.924], [7.752, 3.458, 7.939], [6.588, 8.989, 14.441], [6.943, 2.479, 8.997], [5.142, 2.909, 11.26], [9.18, -0.295, 13.419], [7.122, 0.737, 6.847], [2.515, 6.272, 5.745], [0.587, 4.054, 7.368], [6.556, 7.8, 13.288], [4.422, 1.438, 11.411], [3.56, 5.761, 9.708], [2.121, 0.061, 5.444], [1.067, 1.28, 5.779], [9.405, 5.797, 11.022], [4.037, 5.784, 5.268], [10.129, 0.573, 5.445], [2.51, 0.631, 9.65], [3.575, 5.255, 8.197], [0.416, 9.106, 6.869], [6.261, 2.883, 12.397], [7.108, 8.424, 6.448], [0.228, 6.338, 11.767], [5.492, 5.781, 6.082], [1.964, 9.177, 6.319], [7.032, 7.993, 10.671], [5.5, 6.105, 11.565], [1.657, 3.068, 8.084], [7.347, 8.009, 8.008], [0.178, 2.829, 10.712], [9.063, 6.723, 9.692], [6.373, 9.893, 6.289], [2.917, 6.335, 12.148], [0.833, 2.741, 12.161], [8.824, 0.392, 10.416], [0.985, 2.749, 5.07], [1.237, 5.369, 5.197], [7.734, 1.571, 10.094], [6.233, 7.219, 5.816], [6.572, 4.59, 5.756], [0.334, 4.105, 5.767], [8.056, 5.927, 11.973], [5.529, -0.35, 14.133], [2.524, 7.252, 21.767], [0.761, 2.318, 23.582], [4.273, 6.138, 22.053], [6.019, 4.732, 21.568], [0.829, 0.784, 19.902], [4.326, 0.705, 19.883], [7.777, -0.489, 23.519], [6.033, -0.537, 19.488], [4.269, 2.322, 23.58], [0.768, -0.491, 23.524], [4.267, 0.887, 22.055], [10.448, 9.117, 13.477], [0.773, 6.135, 22.06], [9.26, 4.71, 19.434], [7.765, 2.321, 23.578], [5.976, 3.203, 18.092], [1.797, 5.277, 15.078], [0.829, 8.823, 19.673], [3.002, 3.329, 18.21], [9.516, 3.471, 23.155], [7.073, 8.384, 18.941], [5.884, 6.787, 19.485], [2.512, -0.525, 21.57], [9.689, -0.389, 19.416], [9.432, 8.759, 17.94], [7.758, 2.164, 18.361], [2.515, 3.47, 23.155], [2.696, 9.646, 19.344], [6.017, 2.003, 21.76], [2.895, 3.756, 15.969], [4.266, 4.762, 23.521], [0.763, 0.885, 22.053], [4.279, 7.57, 23.582], [7.893, 7.47, 17.11], [0.744, 6.097, 19.919], [6.018, 3.472, 23.149], [7.773, 7.571, 23.58], [6.024, 7.255, 21.758], [4.477, 1.856, 18.076], [0.593, 3.626, 19.185], [9.516, 4.731, 21.574], [2.327, 4.901, 19.374], [7.834, 0.496, 19.888], [9.526, 8.723, 23.151], [9.527, 7.253, 21.766], [8.12, 6.019, 15.746], [0.416, 7.65, 15.977], [7.72, 6.001, 19.999], [0.778, 7.568, 23.587], [4.102, 5.867, 19.851], [0.6, 7.48, 18.206], [0.995, 1.965, 18.139], [7.768, 0.887, 22.049], [6.026, 8.72, 23.15], [8.129, 3.168, 19.914], [4.322, 5.175, 15.939], [6.02, -0.522, 21.568], [7.764, 4.763, 23.527], [7.773, 6.138, 22.054], [4.27, -0.489, 23.523], [2.514, 1.999, 21.77], [9.522, -0.522, 21.563], [2.509, 4.727, 21.572], [1.859, 5.756, 17.603], [6.142, 0.662, 17.896], [4.528, 8.584, 19.517], [2.617, 0.685, 17.998], [0.767, 4.76, 23.532], [2.524, 8.72, 23.155], [1.141, -0.218, 15.451], [9.515, 2.005, 21.762], [8.366, 3.058, 13.34], [1.672, 8.169, 11.93], [1.315, 1.414, 14.047], [6.97, 2.841, 14.916], [9.498, 6.188, 17.949], [9.595, 1.222, 13.796], [2.972, 6.949, 16.021], [9.575, 4.121, 10.781], [6.316, 6.296, 17.686], [2.455, 8.327, 17.778], [1.054, 2.813, 16.271], [2.328, 0.115, 12.399], [4.263, 2.182, 16.131], [5.164, 1.762, 14.165], [8.101, 9.618, 14.417], [9.941, 4.285, 13.977], [1.46, 4.73, 13.024], [6.482, 4.542, 16.331], [10.128, 4.989, 16.043], [6.52, 8.362, 15.92]]}, "notes_on_the_results": {"known_limit": "Where our DFT code holds a lanthanide's 4f shell in the core, it uses pslibrary's PAW files with an added f projector. That projector was set by agreement with VASP, so a repeat in VASP isn't wholly independent. "}, "run_times": ["melt and quench of 2 cells with the learned potential PET-MAD, 64 runs (164 atoms): 2,118 to 5,476 s each on 4 vCPUs (AMD EPYC, Intel Xeon).", "r²SCAN relaxation in VASP, 128 runs (164 atoms): 1,031 to 5,583 s each on 16 vCPUs (AMD EPYC, Intel Xeon).", "HSE06 single point in VASP, 4 runs (164 atoms): 1,487 to 2,239 s each on 16 vCPUs (AMD EPYC)."]}